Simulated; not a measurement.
{"formula": "Na6OsO6", "space_group": "R-3", "property": "band gap and magnetic moments under pressure", "method": {"name": "r²SCAN, from cells of slightly less and more volume with the shape and atoms relaxed, at 0 K", "program": "dft", "known_error": "In our tests of r²SCAN on nine mostly stiff crystals without moments, the gap's dE/d ln V was on average 1.0 eV from the measured one and its dE/dP 7 meV per GPa, though a soft crystal's error per GPa can be many times that, and those tests say nothing of a magnet's slopes."}, "notes": ["The slopes leave out spin–orbit coupling, which can change them.", "The remaining notes are on the crystal's structure and ground state.", "The magnetic orders were compared without spin–orbit coupling, which is strong on Os, and can change which is lowest.", "r²SCAN can choose the wrong magnetic order, or give one to a crystal that really has none."], "caution": "Some of these results are doubtful; see the notes after them.", "values": {"gap_slope_with_pressure_meV_per_GPa": -12.4, "gap_slope_with_log_volume_eV": 0.57, "least_direct_gap_slope_with_log_volume_eV": 0.59, "log_moment_slope_with_log_volume": 0.08, "hydrostatic_bulk_modulus_GPa": 45.7}, "structure": {"cell": {"a": 8.82, "c": 7.362}, "sites": [["Na", "18f", 0.0471, 0.2609, 0.6695], ["Os", "3a", 0, 0, 0], ["O", "18f", 0.0447, 0.1978, 0.1549]], "relaxed_in": "r²SCAN", "starting_structure": "a calculated one, made by putting other elements into a structure from the Materials Project or the Crystallography Open Database and relaxing it with the learned potential PET-OMat"}, "ground_state": {"method": "r²SCAN", "program": "dft", "energy_above_hull_meV_per_atom": 0, "band_gap_eV": 0.25, "band_gap_with_spin_orbit_eV": 0.22, "magnetic_order": "antiferromagnetic"}, "notes_on_the_results": {"notes": ["With 1% less and more volume (steps of 0.01 in ln V), and the shape and atoms relaxed, in the same magnetic order, the pressure changes by +0.46 and −0.45 GPa, which is a bulk modulus of 45.7 GPa. Each 1% of volume changes a by 0.14% and c by 0.71%.", "The r²SCAN gap changes by −6 meV when squeezed and by +6 meV when stretched, so dE/d ln V is 0.57 eV and dE/dP is −12.4 meV per GPa.", "The gap stays direct, so the least direct gap has nearly the same slope.", "The integral of the spin density's size, which is 0.16 μB per atom, changes by −0.07% when squeezed and by +0.08% when stretched, so d ln m/d ln V is 0.08.", "A slope of under 1 eV in the volume is within the method's error, so even its sign is unsure.", "The remaining notes are on the crystal's structure and ground state.", "In its magnetic order, a distortion strains the crystal by up to 0.4% and shifts atoms by up to 0.03 Å, which is averaged out in the structure that is given.", "Without a U, the gap in r²SCAN of a compound with moments on an open d shell can be several times too narrow."]}, "run_times": {"this_property": ["r²SCAN relaxation in a fixed cell, 11 runs (26 atoms, 140 k-points, spin-polarised): from 14 s (1 step) to 1.9 min (5 steps) on 16 vCPUs, summing to 14 min.", "r²SCAN single point with band energies, 3 runs (26 atoms, 140 k-points, bands at 257 k-points, spin-polarised): 59 to 79 s each on 16 vCPUs (Intel Xeon), summing to 3.4 min.", "Together these used 4.5 vCPU-hours."]}}